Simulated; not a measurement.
{"formula": "Na2CeF6", "space_group": "P321", "property": "Bader charges", "method": {"name": "r²SCAN, with Bader's analysis of the density", "program": "our DFT code", "known_error": "In our tests on over 100 crystals, our DFT code's and VASP's mean charges of an element differed by 0.01 e in the median, and by about 0.3 e at most, in perchlorates, where our DFT code's match a calculation with all the electrons."}, "notes": ["A Bader charge is not an oxidation state: in a salt it's usually smaller, and in an alloy it also counts how the atoms share the space.", "Our own script averages the atoms' charges, and gives any maximum of the density on a bond between two like atoms of a non-metal or metalloid to those atoms.", "The remaining notes are on the crystal's structure and ground state.", "The gap of a halide in r²SCAN is typically 25 to 35% too narrow, by our tests."], "structure": {"cell": {"a": 5.916, "c": 3.707}, "sites": [["Na", "2d", "1/3", "2/3", 0.4408], ["Ce", "1a", 0, 0, 0], ["F", "3e", 0.6281, 0, 0], ["F", "3f", 0.2521, 0, 0.5]], "relaxed_in": "r²SCAN", "starting_structure": "a calculated one from the Materials Project"}, "values": {"mean_charges_e": {"Na": 0.91, "Ce": 2.67, "F": -0.75}, "mean_basin_volumes_Å3": {"Na": 8.2, "Ce": 14.1, "F": 13.6}}, "ground_state": {"method": "r²SCAN", "program": "our DFT code", "energy_above_hull_meV_per_atom": 0, "magnetic_order": "none"}, "run_times": {"this_property": ["Our DFT code, r²SCAN single point with Bader charges (9 atoms, 480 k-points): 39 s on 4 vCPUs (Intel Xeon)."]}}